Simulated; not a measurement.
{"formula": "C12H21CuN2Si", "space_group": "P-1", "property": "spin–orbit splittings at the band edges", "method": {"name": "r²SCAN with spin–orbit coupling", "program": "dft", "known_error": "In our tests on 11 semiconductors with no atom heavier than tellurium, r²SCAN's split-off energies were typically 5% under the measured ones (in Carrier and Wei, arXiv:cond-mat/0403409), while its gaps are usually too narrow, and its spin splittings have had only one test against measurement (Sakano et al., arXiv:1205.3005)."}, "notes": ["The bands, and so the gap, were made self-consistent with spin–orbit coupling, with no atom moved.", "The crystal has an inversion, which with time reversal keeps every level twofold, so no band's spins are split.", "Coordinates of k are in the reciprocal axes of the conventional cell.", "The remaining notes are on the crystal's structure and ground state.", "In a crystal of molecules, the gap in r²SCAN+rVV10 was typically 35 to 45% narrower than by G₀W₀ in our tests."], "structure": {"cell": {"a": 8.065, "b": 8.372, "c": 10.676, "alpha": 93.93, "beta": 98.32, "gamma": 112.81}, "sites": [["N", "2i", 0.0065, 0.3566, 0.3142], ["N", "2i", 0.3077, 0.6069, 0.6251], ["H", "2i", 0.0923, 0.9332, 0.2239], ["H", "2i", 0.0461, 0.6621, 0.1497], ["H", "2i", 0.0767, 0.0733, 0.3507], ["H", "2i", 0.1113, 0.0379, 0.7741], ["H", "2i", 0.1745, 0.4195, 0.7403], ["H", "2i", 0.1956, 0.0417, 0.0424], ["H", "2i", 0.2359, 0.8707, 0.4714], ["H", "2i", 0.1974, 0.6898, 0.2936], ["H", "2i", 0.2842, 0.7655, 0.1548], ["H", "2i", 0.2094, 0.0177, 0.5848], ["H", "2i", 0.2707, 0.8059, 0.9209], ["H", "2i", 0.3771, 1.0055, 0.8623], ["H", "2i", 0.3448, 0.379, 0.671], ["H", "2i", 0.3301, 0.5806, 0.0021], ["H", "2i", 0.3369, 0.2964, 0.929], ["H", "2i", 0.4119, 0.546, 0.8022], ["H", "2i", 0.4244, 1.0067, 0.591], ["H", "2i", 0.4136, 0.2117, 0.3149], ["H", "2i", 0.4808, 0.8557, 0.8681], ["H", "2i", 0.4456, 0.3978, 0.4188], ["H", "2i", 0.4961, 0.7691, 0.5197], ["Cu", "2i", 0.1435, 0.4832, 0.4681], ["Si", "2i", 0.2174, 0.7609, 0.684], ["C", "2i", 0.038, 0.0297, 0.2477], ["C", "2i", 0.0975, 0.3416, 0.2143], ["C", "2i", 0.1085, 0.1817, 0.1752], ["C", "2i", 0.1783, 0.6606, 0.1896], ["C", "2i", 0.1823, 0.4871, 0.1512], ["C", "2i", 0.1923, 0.1669, 0.0722], ["C", "2i", 0.2672, 0.468, 0.0499], ["C", "2i", 0.2709, 0.3087, 0.0085], ["C", "2i", 0.2766, 0.9286, 0.5718], ["C", "2i", 0.3093, 0.4802, 0.7154], ["C", "2i", 0.3487, 0.8661, 0.8486], ["C", "2i", 0.4965, 0.6977, 0.601]], "relaxed_in": "r²SCAN+rVV10", "starting_structure": "a measured one from the Crystallography Open Database"}, "values": {"r²SCAN_gap_without_the_coupling_eV": 3.34, "r²SCAN_gap_with_the_coupling_eV": 3.33, "valence_top_at": "near k = (0.35, −0.21, 0.06)", "conduction_bottom_at": "near k = (0.17, 0, −0.08)", "valence_spin_splitting_meV": 0, "valence_spin_splitting_coefficient_α_eV_Å": 0, "conduction_spin_splitting_meV": 0, "conduction_spin_splitting_coefficient_α_eV_Å": 0}, "ground_state": {"method": "r²SCAN+rVV10", "program": "dft", "energy_above_hull_meV_per_atom": 152, "magnetic_order": "none"}, "notes_on_the_results": {"notes": ["Without the coupling, neither edge is a threefold level that lies clear of the other bands, so no split-off energy is given.", "The remaining notes are on the crystal's structure and ground state.", "Its volume ends 6% smaller than in the measured structure from which it began. The calculation leaves out thermal and zero-point expansion."]}, "run_times": {"this_property": ["r²SCAN single point, 2 runs (74 atoms): 22 s (18 k-points) and 28 s (60 k-points) on 16 vCPUs (Intel Xeon).", "r²SCAN single point with band energies, 4 runs (74 atoms, 18 k-points): from 18 s (bands at 30 k-points) to 73 s (bands at 97 k-points) on 16 vCPUs (Intel Xeon), summing to 2.1 min.", "r²SCAN+SOC single point with band energies (74 atoms, 18 k-points, with a search for the band edges over many further k-points): 48 s on 16 vCPUs (Intel Xeon).", "Together these used 61 vCPU-minutes."]}}